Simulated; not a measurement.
{"formula": "FeIr", "space_group": "C2/m", "property": "orbital make-up of the electronic states", "method": {"name": "r²SCAN, with Löwdin's projections of the states", "program": "our DFT code", "known_error": "In our tests on 61 crystals, our DFT code and VASP agreed within 0.05 eV on a centre and 1 point on a share nine times in ten, but another choice of orbitals often changes a share by 10 to 60% of itself, and typically moves a centre by 0.1 eV, or by 0.3 for an early metal's d and 0.7 for a metal's p."}, "notes": ["Our DFT code projects the states on free atoms' orbitals, made orthogonal by Löwdin's method, and our own script averages over energy, so counts and shares are approximate.", "A shell's centre is the mean energy of the middle 80% of its filled states, over all its element's atoms, and its marks are the means around their 10% and 90% points. Its count includes its share of the bonds, so a formally empty shell has one too.", "Energies are from the Fermi level, and states are counted down to −12 eV. A shell may have gaps between its marks, so its centre is a mean and needn't be a level. Weight in a distant band can pull a mark far out, and the centre too.", "Densities of states are of both spins, and are converged to about 5%, except beside narrow peaks and in dips. Those at the Fermi level are averaged over about 0.1 eV, so beside a steep edge they take in its tail.", "The rest of the states lies in shells that aren't named, such as most elements' outer s, or in no orbital, as between the atoms. Most metals' empty p shells aren't projected on, so their neighbours' counts and shares take in part of that weight.", "These states are calculated without spin–orbit coupling, which would split Ir 5d.", "The remaining notes are on the crystal's structure and ground state.", "r²SCAN puts the magnetic metals Cr, Fe and Co too low in energy beside many of their compounds, so one that has been made can seem unstable, most of all where that element is among its competing phases.", "r²SCAN can give a metal moments that are too large, or that the real one lacks, and can choose the wrong order."], "values": {"filled_shells": {"Fe 3d": {"electrons_per_atom": 6.5, "centre_eV": -3.53, "lower_mark_eV": -5.7, "upper_mark_eV": -1.0}, "Ir 5d": {"electrons_per_atom": 8.0, "centre_eV": -3.78, "lower_mark_eV": -6.4, "upper_mark_eV": -1.3}}, "states_at_the_fermi_level_per_eV_per_atom": 0.74, "mean_states_per_eV_per_atom_in_ranges_from_the_fermi_level": {"−1.5 to 0 eV": 0.8, "−0.3 to 0 eV": 0.66, "0 to 0.3 eV": 0.81, "0 to 1.5 eV": 1.19}, "shares_at_the_fermi_level_percent": {"Fe 3d": 52, "Ir 5d": 37, "the rest": 12}, "states_at_the_fermi_level_per_eV_per_atom_of_its_element": {"Fe 3d": 0.76, "Ir 5d": 0.54}}, "structure": {"cell": {"a": 9.981, "b": 2.718, "c": 4.493, "beta": 119.12}, "sites": [["Fe", "4i", 0.121, 0, 0.4504], ["Ir", "4i", 0.3729, 0, 0.0384]], "relaxed_in": "r²SCAN", "starting_structure": "a calculated one from the Alexandria database"}, "ground_state": {"method": "r²SCAN", "program": "our DFT code", "energy_above_hull_meV_per_atom": 79, "magnetic_order": "antiferromagnetic"}, "notes_on_the_results": {"notes": ["Within 1.5 eV of the Fermi level the density of states, per eV and atom and averaged over about 0.1 eV, is highest (1.71) at +1.10 eV. Within 1.5 eV of the Fermi level it is lowest (0.59) at −0.50 eV.", "The remaining notes are on the crystal's structure and ground state.", "The crystal lies 79 meV per atom above another structure of this formula, one built by analogy with a form of FeRh, in space group Pm-3m."]}, "run_times": {"this_property": ["Our DFT code, r²SCAN single point with density of states (8 atoms, 14×14×14 k-mesh, 25×25×25 k-mesh for the density of states, spin-polarised): 3.4 min on 16 vCPUs (AMD EPYC)."]}}